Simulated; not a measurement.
{"formula": "Pb2(BO3)Br", "space_group": "P321", "property": "Seebeck coefficient against doping and temperature", "of": {"carriers": "holes"}, "method": {"name": "Boltzmann equation at a constant relaxation time, on HSE06's bands with spin–orbit coupling, as our own script fitted them to its levels and r²SCAN's", "program": "The DFT code and BoltzTraP2 26.3.1", "known_error": "In our only tests with gaps over 1 eV in r²SCAN, on three oxides and TiCoSb, whose gaps reach 2.2 eV, it fell short of all 14 measured coefficients, typically by a third."}, "notes": ["BoltzTraP2 interpolated the bands from 242 k-points that symmetry leaves distinct, and misses further points near the edges by about 2 meV.", "Each mass is that of one parabolic band with as many holes and the same conductivity or Seebeck coefficient.", "The values without an axis are for grains of all orientations side by side.", "While one sign of carrier conducts, the coefficient depends on how the relaxation time changes with energy, and not on its length. The second set of values has scattering in proportion to the density of states, which in doped crystals missed measurements by more, nearly always falling short, and sometimes had the wrong sign.", "Doping only moves the Fermi level in the static crystal's bands, which is crude at 10²¹ per cm³. Phonon drag and polarons are left out, and whether the crystal can be so doped or so heated isn't calculated.", "The remaining notes are on the crystal's structure and ground state.", "The gap in r²SCAN is typically 20 to 30% too narrow, by our tests.", "With spin–orbit coupling a gap in r²SCAN is usually too narrow, so it needn't be nearer the real one than the gap without."], "caution": "Some of these results are doubtful; see the notes after them.", "values": {"net_doping_per_cm3": [1e+18, 1e+19, 1e+20, 1e+21], "seebeck_coefficient_microvolt_per_K": {"300 K": [632, 435, 247, 104], "600 K": [739, 541, 345, 162], "900 K": [782, 583, 385, 191]}, "seebeck_coefficient_with_scattering_by_density_of_states_microvolt_per_K": {"300 K": [550, 353, 166, 49], "600 K": [661, 463, 269, 106], "900 K": [724, 526, 329, 148]}, "seebeck_coefficient_by_axis_microvolt_per_K": {"a": {"300 K": [637, 440, 252, 108], "600 K": [743, 545, 349, 164], "900 K": [783, 585, 387, 192]}, "c": {"300 K": [620, 422, 233, 91], "600 K": [726, 528, 332, 154], "900 K": [776, 577, 380, 189]}}, "conductivity_over_relaxation_time_1e18_per_ohm_m_s": {"300 K": [0.022, 0.22, 2.2, 19], "600 K": [0.018, 0.18, 1.8, 16], "900 K": [0.015, 0.15, 1.5, 14]}, "conductivity_over_relaxation_time_by_axis_1e18_per_ohm_m_s": {"a": {"300 K": [0.024, 0.24, 2.4, 22], "600 K": [0.021, 0.21, 2.1, 19], "900 K": [0.018, 0.18, 1.8, 16]}, "c": {"300 K": [0.018, 0.18, 1.7, 13], "600 K": [0.013, 0.13, 1.3, 11], "900 K": [0.01, 0.1, 1.0, 9.2]}}, "fermi_level_below_the_valence_band_top_eV": {"300 K": [-0.12, -0.06, 0.0, 0.1], "600 K": [-0.31, -0.19, -0.07, 0.07], "900 K": [-0.53, -0.35, -0.17, 0.03]}, "conductivity_mass_in_electron_masses": {"300 K": [1.3, 1.3, 1.3, 1.5], "600 K": [1.5, 1.5, 1.6, 1.7], "900 K": [1.8, 1.8, 1.9, 2.0]}, "seebeck_mass_in_electron_masses": {"300 K": [2.9, 3.0, 3.1, 3.8], "600 K": [3.4, 3.4, 3.4, 3.4], "900 K": [3.1, 3.1, 3.1, 3.0]}, "highest_power_factor_over_relaxation_time_1e10_W_per_m_K2_s": {"300 K": 21, "600 K": 43, "900 K": 51}, "doping_at_that_power_factor_per_cm3": {"300 K": 8e+20, "600 K": 1e+21, "900 K": 1e+21}, "seebeck_coefficient_at_that_power_factor_microvolt_per_K": {"300 K": 118, "600 K": 165, "900 K": 191}, "gap_of_these_bands_eV": 3.91}, "structure": {"cell": {"a": 4.99, "c": 6.79}, "sites": [["Pb", "2d", "1/3", "2/3", 0.21], ["B", "1a", 0, 0, 0], ["O", "3e", 0.7238, 0, 0], ["Br", "1b", 0, 0, 0.5]], "relaxed_in": "r²SCAN", "starting_structure": "a calculated one from the Open Quantum Materials Database"}, "ground_state": {"method": "r²SCAN", "program": "dft", "energy_above_hull_meV_per_atom": 0, "magnetic_order": "none"}, "notes_on_the_results": {"notes": ["The bands are r²SCAN's, corrected by a fit to HSE06's own levels at 55 k-points. Near the edges the fit misses a point that is left out of it by about 2 meV, on average.", "The bands have a gap of 3.91 eV, against a gap of 3.34 eV in r²SCAN with spin–orbit coupling.", "Within 0.3 eV of their top, the valence bands have maxima at a point near k = (0.4, 0, 0.3) (6 valleys, in one spin–orbit branch), at L (3 valleys, in one spin–orbit branch, 0.07 eV lower) and at Γ (one valley, 0.28 eV lower). Here k is in the reciprocal axes of the conventional cell. Valleys with a barrier of under 15 meV between them count as one. Where the coupling parts the spins, a valley that is named for a point may lie beside it.", "The highest power factor is sought among the dopings of 10¹⁷ to 10²¹ per cm³ that give the coefficient the carriers' own sign, and leave the Fermi level within 0.5 eV of the gap. At 900 K it is still rising at one of those limits."]}, "run_times": {"this_property": ["r²SCAN+SOC single point with band energies, 3 runs (7 atoms, 100 k-points): from 9 s (bands at 38 k-points) to 21 s (bands at 171 k-points) on 16 vCPUs (AMD EPYC), summing to 42 s.", "r²SCAN+SOC single point with band energies, 3 runs (7 atoms, 100 k-points): from 15 s (bands at 7 k-points) to 30 s (bands at 12 k-points) on 4 vCPUs, summing to 70 s.", "Gaussian-process model of a hybrid's correction to the bands, 3 runs: 1 to 2 s each on 4 vCPUs (Intel Xeon), summing to 5 s.", "HSE06+SOC single point with band energies, 2 runs (7 atoms, 36 k-points, light settings): 65 s (bands at 28 k-points) and 77 s (bands at 20 k-points) on 16 vCPUs (AMD EPYC).", "BoltzTraP2, band interpolation and Boltzmann transport (7 atoms, 10 bands, 242 irreducible k-points): 7 s on 4 vCPUs (Intel Xeon).", "BoltzTraP2, band interpolation and search for valleys (7 atoms, 10 bands, 242 irreducible k-points): 3 s on 4 vCPUs (Intel Xeon).", "Together these used 55 vCPU-minutes."]}}